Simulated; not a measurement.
{"fragment": "CH3F", "formula": "CH3F", "face": "Al₃Ti(110)", "about": "Part of a network of reactions for the thermal atomic layer deposition of Al3Ti on itself. The slab was cut from the crystal at rev-vdW-DF2's lattice (a = 3.833, c = 8.610 Å), and is 8.1 Å thick, with its lowest 57% of atoms held and Al outermost. In rev-vdW-DF2 it had the lowest surface energy of 23 endings of 9 low-index faces that aren't polar, each in its smallest cell, at chemical potentials midway between those of the film's equilibria with its two neighbouring solids. In rev-vdW-DF2's tests of this slab with Cl, CO and an adatom, a finer k-mesh than the energies' moved an energy of adsorption by up to 0.03 eV (1.9%), a wider cell (where the site was the same) by 0.007 eV (0.5%), and more held layers by 0.07 eV (4.5%), where the percentages are of those energies' mean size.", "method": "Plane-wave PAW DFT. rev-vdW-DF2 made the structures and vibrations, from starts that learned potentials proposed, and r²SCAN+rVV10, optB88-vdW and RPBE are single points on those structures. optB88-vdW is close kin to rev-vdW-DF2, so their agreement shows little, and RPBE has no dispersion, so it binds large fragments too weakly. A star marks what is adsorbed. Each fragment is alone in its cell on a clean face, where a film that grows is crowded and rough. Energies are electronic, with no zero-point energy unless they say so. The slab is Al66Ti18, with its lowest 48 atoms held, in a cell of 1.40 nm² by 25 Å, with a dipole correction. Its k-mesh is 2×2 shifted for structures and 3×3 shifted for energies, which are extrapolated from a Gaussian smearing of 0.2 eV. Each energy had a search for lower electronic states. rev-vdW-DF2's also tested for a magnet, and the other methods have spin only where it found one. Free molecules and solids were relaxed in rev-vdW-DF2 too, in cells and meshes of their own, and each method has one cutoff for them and the slab. Atoms count as bonded within 1.22 times the sum of their covalent radii plus 0.1 Å, and hollows of different stacking aren't told apart. Wavenumbers are with the slab held still, so by the reduced mass the stretch of a bond to one of its atoms is too low, by up to about half where that atom is much the lighter.", "search": "The learned potential PET-MAD relaxed 40 starts, which were made by docking it at random sites. It then tried 16 changes to the lowest. Another learned potential relaxed 96 more starts. DFT relaxed 5 of the proposed structures.", "known_errors": ["Against 9 binding energies of H, O and small molecules on Ru, Rh and Ir, derived from measurements, the mean absolute error was 0.33 eV (29% of the mean size) in rev-vdW-DF2, 0.49 (43%) in r²SCAN+rVV10, 0.33 (29%) in optB88-vdW and 0.29 (25%) in RPBE. In rev-vdW-DF2, all of them were too strong. RPBE's error is mostly that of NH₃ and two alkanes, which it binds too weakly or not at all. In rev-vdW-DF2, 7 differences between them of over 0.2 eV (0.61 on average) were 25% off, and 100% had the right sign. So rev-vdW-DF2 missed our pass mark (0.2 eV and 25%, with differences under 50% off and 85% right in sign). Trends between faces are barely tested. No measured case had a halogen, a precursor or a large ligand, or was on Mo or a compound.", "A random 75 early fragments were searched again, about three times as hard and from another seed. In rev-vdW-DF2 that found a state over 0.1 eV lower (3% of a mean formation energy) in 6 of them, by at most 0.8 eV. The larger ones among them had had about 50 to 65 starts on PET-MAD, where later ones have 112."], "adsorption_energy_eV": {"reaction": "CH3F(g) → CH3F*", "rev-vdW-DF2": -0.24, "r²SCAN+rVV10": -0.28, "optB88-vdW": -0.28, "RPBE": 0.07, "range": "0.35 eV, 161% of their mean size (0.04 eV without RPBE)", "signs": "differ, but only by RPBE's"}, "formation_energy_eV": {"reaction": "CH4(g) + HF(g) → CH3F* + H2(g)", "rev-vdW-DF2": 0.87, "r²SCAN+rVV10": 0.92, "optB88-vdW": 0.8, "RPBE": 1.28, "range": "0.48 eV, 50% of their mean size (0.12 eV without RPBE)", "signs": "agree"}, "desorption": {"about": "Whole, by detailed balance with an ideal gas, assuming that every collision sticks with no barrier, on 15 sites a nm². It may react sooner. The adsorbate's atoms vibrate harmonically on a rigid slab, with imaginary modes and those under 50 cm⁻¹ raised to that, which understates the entropy of what is loosely bound.", "°C": [200, 300, 400], "rev-vdW-DF2_zero_point_change_on_adsorbing_eV": 0.02, "free_energy_of_adsorption_at_10_Pa_eV": {"rev-vdW-DF2": [0.77, 0.97, 1.16], "r²SCAN+rVV10": [0.73, 0.93, 1.12], "optB88-vdW": [0.74, 0.93, 1.12]}, "log10_rate_constant_per_s": {"rev-vdW-DF2": [12.3, 12.6, 12.7], "r²SCAN+rVV10": [11.9, 12.2, 12.4], "optB88-vdW": [12.0, 12.3, 12.5], "range": [0.4, 0.4, 0.3]}, "unbound_at_this_structure_or_too_weakly_bound_for_a_rate_in": ["RPBE"]}, "in_rev-vdW-DF2": {"bonded": "F to 1 Al", "bonds_to_the_slab_Å": {"F5–Al(s)": [2.33]}, "own_bonds_Å": {"C1–H2": 1.1, "C1–H3": 1.09, "C1–H4": 1.1, "C1–F5": 1.43}, "bader_charge_e": -0.09, "bader_charges_e": {"C1": 0.47, "H2": 0.05, "H3": 0.05, "H4": 0.05, "F5": -0.71}, "work_function_eV": {"clean": 4.3, "with_it": 3.86}, "largest_move_of_a_slab_atom_Å": 0.04, "wavenumbers_cm-1": "15i 58 70 76 87 145 900 1137 1140 1410 1424 1430 2958 3053 3073", "structure_Å": "C1 0.00 0.00 2.98; H2 0.96 0.49 2.76; H3 -0.13 -0.18 4.06; H4 -0.84 0.56 2.56; F5 0.02 -1.29 2.36; Al(s) -0.04 -1.46 0.04"}, "run_times": ["a search for a fragment's poses with the learned potential PET-MAD (89 atoms): 168 s on 16 vCPUs (AMD EPYC).", "relaxations with a learned potential, and not DFT (89 atoms): 18 s on one shared H100.", "rev-vdW-DF2 relaxation of a slab, 6 runs (84 to 89 atoms): 22 to 295 s each on 16 vCPUs (AMD EPYC, Intel Xeon).", "rev-vdW-DF2 single point on a slab, with a search for lower electronic states, 3 runs (84 to 89 atoms): 16 to 228 s each on 16 vCPUs (AMD EPYC).", "r²SCAN+rVV10 single point on a slab, with a search for lower electronic states, 2 runs (84 to 89 atoms): 87 to 114 s each on 16 vCPUs (AMD EPYC).", "optB88-vdW single point on a slab, with a search for lower electronic states, 2 runs (84 to 89 atoms): 23 to 83 s each on 16 vCPUs (AMD EPYC, Intel Xeon).", "RPBE single point on a slab, with a search for lower electronic states, 2 runs (84 to 89 atoms): 21 to 34 s each on 16 vCPUs (AMD EPYC).", "rev-vdW-DF2 force constants of an adsorbate by finite differences in the DFT code (89 atoms): 285 s on 16 vCPUs (AMD EPYC)."]}